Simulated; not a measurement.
{"formula": "Sr3Cu2Ge3", "space_group": "Cmcm", "property": "optical response and colour of a metal", "method": {"name": "r²SCAN", "program": "dft", "known_error": "In our tests on 21 metals, its reflectance near 633 nm missed the measured one by 4 percentage points in the median, but by 19 to 28 in copper, TiN and AuAl₂, and in an earlier test by 38 in VN."}, "notes": ["The spectrum is that of independent particles, without local fields or spin–orbit coupling. The free electrons' damping isn't calculated, but taken as 0.1 eV. The transitions between bands are smeared by 0.1 eV, and their lifetimes, which would smooth peaks and dips, are left out.", "A reflectance is a flat surface's at normal incidence, and the colour is that of its mirror reflection in daylight. They and ε are means over polarisations. The film is free-standing and has that mean ε, and the sunlight is AM1.5G. The sphere is far smaller than the wavelength, and a value for a range is a mean over photon energy.", "r²SCAN puts the filled d bands of Cu too high, so any transitions from them begin too low, in a true metal by some tenths of an eV.", "The lowest plasmon is taken as the first energy at which ε₁ rises through zero with an ε₂ under 2, or under 5 if that zero is sharp. The strongest peak of energy loss can lie far higher. Over 8 eV ε₁ often grazes zero, so the plasmon can be many eV wide, and another zero could have counted. Its energy hasn't been tested against measurement."], "structure": {"cell": {"a": 4.243, "b": 11.557, "c": 16.06}, "sites": [["Sr", "4c", 0, 0.0532, 0.25], ["Sr", "8f", 0, 0.3484, 0.0945], ["Cu", "8f", 0, 0.3623, 0.6195], ["Ge", "4c", 0, 0.7616, 0.25], ["Ge", "8f", 0, 0.0738, 0.0551]], "relaxed_in": "r²SCAN", "starting_structure": "a calculated one from the Alexandria database"}, "values": {"unscreened_plasma_energy_of_free_electrons_eV": 2.54, "least_unscreened_plasma_energy_over_polarisations_eV": 1.31, "polarisation_of_plasmon_and_onset": "along a", "lowest_plasmon_eV": 12.3, "interband_onset_eV": null, "reflectance_percent": {"450 nm": 41, "550 nm": 45, "633 nm": 43, "650 nm": 43}, "permittivity_at_633_nm": {"ε1": 5.5, "ε2": 14}, "interband_ε2": {"0.5 eV": 24, "0.75 eV": 17, "1 eV": 14, "1.25 eV": 15, "1.5 eV": 11, "2 eV": 14, "3 eV": 9.1, "5 eV": 5.8}, "colour_CIELAB": {"L*": 73, "a*": -4, "b*": 4, "C*": 5}, "sunlight_absorbed_by_an_opaque_piece_percent": 54, "daylight_through_a_10_nm_film_percent": 32, "width_of_hyperbolic_range_eV": 0.17, "absorption_of_a_small_sphere_in_water_um2_per_um3": {"400 to 700 nm": 20, "700 to 1350 nm": 7.9}, "mean_interband_ε2_from_800_to_2500_nm": 15}, "ground_state": {"method": "r²SCAN", "program": "dft", "energy_above_hull_meV_per_atom": 38, "magnetic_order": "none"}, "notes_on_the_results": {"notes": ["The free electrons' plasma energy is 2.54 eV (3.7 along a, 2.0 along b and 1.3 along c). The plasmon is given for light polarised along a, where the crystal conducts best. That polarisation's ε₁ first rises through zero at 1.57 eV, but with an ε₂ of 9.6 that is too damped to count as a plasmon. The lowest zero that is sharp, or has little loss, is the plasmon at 12.30 eV.", "Up to 8 eV, the mean ε₂ of the transitions between bands has a local peak of 14 at 2.1 eV. For light polarised along a, the ε₂ of the transitions between bands is already over 1 at 0.3 eV, the lowest energy that is looked at, so no onset is given. A clear window, in which it stays under 1 just above the plasmon, is looked for only where the plasmon lies under 5 eV.", "At 633 nm, depending on the polarisation, it reflects 41% along a, 40% along b and 48% along c, a contrast of 8 points.", "The absorption of a small sphere of it in water has no strong, clear peak between 0.5 and 5 eV, but rises to 70 μm² per μm³ by 5 eV. The sphere's plasmon needs ε₁ near −3.5 and a small ε₂.", "From 0.58 eV to 0.75 eV the crystal is hyperbolic: ε₁ is negative for one polarisation and positive for another, and in both larger in size than ε₂. The loss matters least at 0.64 eV, where ε is −49 + 24i along a, 13 + 11i along b and 15 + 27i along c. Its lower end is set by the positive ε₁, and just beyond it ε is 9.2 + 9.4i along b. Its upper end is set by the positive ε₁, and just beyond it ε is 15 + 15i along b."]}, "run_times": {"this_property": ["r²SCAN single point with independent-particle optics (16 atoms, 160 k-points, 40-point k-mesh for the optics, 251 bands, k·p interpolation between the k-points): 1.8 min on 16 vCPUs (Intel Xeon)."]}}